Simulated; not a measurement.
{"film": "amorphous In–Ga–Zn oxide (In:Ga:Zn = 2:1:2)", "defect": "an oxygen vacancy", "method": "Plane-wave PAW DFT in VASP 6.6.1, with the potentials In_d, Ga_d_GW, Zn, O and H, at 450 eV, in a periodic amorphous cell of about 72 metal atoms, made self-consistent at the one k-point (¼, ¼, ¼). Each run begins with a rough one in PBEsol, which in a charged cell gives a BRMIX warning, as it starts from neutral atoms. Every run is a single point at a structure that r²SCAN relaxed in our DFT code, in a cell that a learned potential had quenched. A defect's structure is a minimum from a search about one site. It needn't be the lowest there, nor its charge the stable one. The cell has one defect for about 100 O, and a uniform background cancels any charge. Its O are matched to the perfect film's by the least movement, which also names any vacant site, and a distance from the defect is from the nearest of that site and its H. The O K edge is the absorption of X-rays by one O's 1s electron, in the dipole approximation, as the mean of three polarisations. The cell is made self-consistent, without spin, with a whole 1s electron or half of one taken from that O and from the cell, in the meta-GGA r²SCAN or LAK. With that density held, the empty levels are found at four special k-points. A line's energy is its level, plus the cost in total energy of the whole hole in the same functional, plus one constant for each method, which puts crystalline ZnO's highest peak at 537.6 eV, the median of seven published spectra, which span 1.1 eV. Lines are Gaussians, 1 eV wide at half height, and there are no vibrations or excitations of a second electron. Everything is for 528 to 548 eV. The edge is where the cross-section first reaches 0.25 Mb, the mean energy is weighted by it, and a peak is a maximum that stands out by 3% of the highest. An initial-state shift is the depth of r²SCAN's 1s level with no hole, less the mean in the perfect cell. For that, the levels of the half of the atoms that lie furthest from the defect are aligned with the perfect cell's. The O is the hydroxyl's, or at a vacancy the one within 4 Å whose level the vacancy changes most, up or down. It's compared with the O at the same site of the perfect film. A film's spectrum would be the mean over all its O. The initial-state shifts aren't corrected for the charged defect's periodic images or background. In, Ga and Zn count as bonded to O within 2.65, 2.35 and 2.5 Å, and to H within 2.45, 2.2 and 2.25, and H to O within 1.3.", "film's_making": "The film is modelled by 7 cubic, periodic and stoichiometric cells of 161 atoms, with no surface and no hydrogen of their own. A learned potential cooled each from a melt, at 10 K/ps from 1,900 to 700 K, at no pressure. 1 more of this film's cells was dropped for beginning to crystallise. r²SCAN relaxed the cells to zero pressure, though a cube keeps a shear stress of about 1 GPa, and aged them: it put a vacancy (neutral, and +2) or a proton at each O, or a hydride beside each metal atom, relaxed, undid that and relaxed again, and kept any form that was over 0.04 eV lower with no O–O or metal–metal bond. A wider search can still find lower ones. A sputtered or ALD film isn't made so, and its structure may differ.", "known_errors": "At three sites in r²SCAN with a whole hole, a 3×3×3 mesh in place of the four k-points changed the cross-section by 1% on average, and moved the edge and peaks by at most 0.1 eV, though a faint peak can come or go. No larger cell was tried, and no second code has repeated a spectrum.", "lab_check": "Six measured peaks of crystalline β-Ga₂O₃, In₂O₃ and Mg(OH)₂ were compared with our nearest ones. On the scale that we had fixed beforehand, from the highest peaks of ZnO and MgO, r²SCAN's with a whole hole were 1.0 eV off on average, or 30% of the peaks' spacing, which misses our bar of 15%. That matched different peaks of MgO, so after seeing the spectra we set the scale here on ZnO alone. On it the miss is 0.5 eV (15%) with a whole hole in either functional, which is no fresh test. Half a hole does as well on the oxides, but gives no separate first peak in the hydroxide. The heights weren't checked, and we found no measured spectrum of a film like these or of a defect.", "series": "O K edges: oxygen vacancies in amorphous In–Ga–Zn oxide (In:Ga:Zn = 2:1:2)", "cell": {"name": "cell 5, site 114, from a later search", "atoms_with_no_defect": "In28 Ga14 Zn28 O91", "side_Å": 12.76, "film's_density_g/cm³": 6.03}, "charge": "+2", "metals_about_the_vacant_site_in_the_perfect_film": "In2GaZn", "atoms_within_4_Å_of_the_defect_or_described_below,_by_their_numbers_in_this_cell,_xyz_in_Å": "the vacant site: 0.00 0.00 0.00; Zn 50: -1.17 -1.04 -1.29; O 100: -1.84 -1.11 0.56; O 86: 0.00 0.05 -2.29; Ga 37: 1.86 1.70 -0.01; In 17: -1.73 0.44 1.89; O 114: 2.60 0.16 -0.65; In 19: 1.83 -1.89 -0.58; O 147: 1.37 1.57 1.76; Ga 28: -0.32 1.86 -2.09; O 140: -0.08 -2.73 -1.02; O 70: 1.80 -1.81 1.48; O 122: -2.05 1.69 -1.39; O 111: 0.74 2.78 -0.90; O 146: -1.37 2.46 1.28; O 143: -0.35 -0.36 3.22; In 4: 1.80 -0.22 2.79; Zn 56: -1.15 -3.45 0.48; O 101: -2.94 -1.35 -2.05; Ga 33: -2.47 2.95 -0.16; O 72: 2.23 -1.68 -2.68", "about_this_form": ["A wider search in r²SCAN has since found a lower form at this site and charge."], "O": "atom 100", "is": "the most changed O within 4 Å", "neighbours_(and_how_many_O_each_metal_has)": "Zn at 1.97 Å (4 O), In at 2.05 Å (4 O), In at 2.17 Å (6 O), Zn at 2.44 Å (5 O)", "from_the_defect_Å": 2.22, "in_the_perfect_film": "In at 2.06 Å (6 O), In at 2.08 Å (5 O), Zn at 2.09 Å (5 O), Zn at 2.20 Å (5 O)", "moved_from_there_Å": 0.41, "initial-state_shift_in_r²SCAN_eV": 0.08, "of_which_the_change_from_the_perfect_film_eV": 0.71, "absorption_in_the_perfect_film": {"cross-section_in_Mb_at_every_0.5_eV_from_528_eV": {"r²SCAN, whole hole": "0.00 0.00 0.00 0.00 0.02 0.07 0.16 0.27 0.40 0.60 0.67 0.65 0.77 0.91 0.90 0.79 0.68 0.61 0.61 0.67 0.68 0.66 0.62 0.63 0.64 0.66 0.63 0.54 0.50 0.49 0.44 0.38 0.35 0.35 0.32 0.29 0.30 0.33 0.32 0.31 0.31", "r²SCAN, half a hole": "0.00 0.00 0.00 0.02 0.05 0.12 0.21 0.30 0.45 0.59 0.64 0.69 0.82 0.92 0.95 0.90 0.77 0.72 0.76 0.81 0.82 0.76 0.72 0.74 0.81 0.85 0.77 0.70 0.67 0.64 0.55 0.48 0.46 0.41 0.35 0.34 0.38 0.37 0.35 0.35 0.35", "LAK, whole hole": "0.00 0.00 0.00 0.01 0.03 0.08 0.17 0.27 0.40 0.58 0.62 0.62 0.78 0.92 0.90 0.78 0.65 0.57 0.57 0.63 0.65 0.62 0.59 0.60 0.62 0.64 0.62 0.53 0.49 0.48 0.44 0.39 0.35 0.34 0.31 0.28 0.30 0.32 0.32 0.31 0.31"}, "peaks_in_eV_(and_Mb)": {"r²SCAN, whole hole": "534.7 (0.93), 537.9 (0.68), 540.6 (0.66)", "r²SCAN, half a hole": "535.0 (0.95), 537.8 (0.82), 540.4 (0.85), 546.1 (0.38)", "LAK, whole hole": "534.6 (0.93), 537.9 (0.65), 540.6 (0.64)"}, "edge_eV": {"r²SCAN, whole hole": 531.39, "r²SCAN, half a hole": 531.26, "LAK, whole hole": 531.38}, "mean_energy_eV": {"r²SCAN, whole hole": 538.49, "r²SCAN, half a hole": 538.66, "LAK, whole hole": 538.49}}, "absorption_with_the_defect": {"cross-section_in_Mb_at_every_0.5_eV_from_528_eV": {"r²SCAN, whole hole": "0.00 0.00 0.00 0.00 0.03 0.12 0.23 0.34 0.43 0.54 0.74 0.80 0.75 0.80 0.95 0.96 0.85 0.80 0.75 0.68 0.61 0.59 0.59 0.52 0.42 0.40 0.42 0.44 0.40 0.37 0.36 0.35 0.33 0.31 0.30 0.30 0.29 0.28 0.28 0.30 0.35", "r²SCAN, half a hole": "0.00 0.00 0.00 0.01 0.05 0.14 0.27 0.39 0.45 0.57 0.72 0.79 0.81 0.92 1.00 1.01 0.97 0.97 0.97 0.90 0.82 0.80 0.74 0.61 0.55 0.55 0.57 0.55 0.50 0.47 0.46 0.43 0.39 0.37 0.35 0.33 0.32 0.31 0.30 0.33 0.38", "LAK, whole hole": "0.00 0.00 0.00 0.01 0.05 0.15 0.25 0.34 0.41 0.56 0.75 0.77 0.71 0.82 0.98 0.96 0.81 0.75 0.71 0.63 0.57 0.54 0.56 0.50 0.41 0.39 0.41 0.43 0.39 0.35 0.35 0.35 0.33 0.31 0.30 0.29 0.28 0.27 0.28 0.30 0.36"}, "peaks_in_eV_(and_Mb)": {"r²SCAN, whole hole": "533.4 (0.80), 535.2 (0.97), 541.4 (0.44)", "r²SCAN, half a hole": "535.2 (1.02)", "LAK, whole hole": "533.3 (0.78), 535.2 (1.00), 541.4 (0.43)"}, "edge_eV": {"r²SCAN, whole hole": 531.1, "r²SCAN, half a hole": 530.94, "LAK, whole hole": 531.02}, "mean_energy_eV": {"r²SCAN, whole hole": 538.04, "r²SCAN, half a hole": 538.18, "LAK, whole hole": 537.99}}, "change_from_the_perfect_film_eV": {"edge": {"r²SCAN, whole hole": -0.3, "r²SCAN, half a hole": -0.32, "LAK, whole hole": -0.37}, "mean energy": {"r²SCAN, whole hole": -0.44, "r²SCAN, half a hole": -0.47, "LAK, whole hole": -0.49}}, "run_times": ["r²SCAN ground state, with core levels and field gradients, in VASP, 2 runs (160 to 161 atoms): 564 to 633 s each on 16 vCPUs (AMD EPYC).", "r²SCAN single point with a core hole, and its absorption at that density, in VASP, 2 runs (160 to 161 atoms): 1,919 to 2,213 s each on 16 vCPUs (Intel Xeon).", "r²SCAN single point with half a core hole, and its absorption at that density, in VASP, 2 runs (160 to 161 atoms): 2,010 to 2,019 s each on 16 vCPUs (Intel Xeon).", "LAK single point with a core hole, and its absorption at that density, in VASP, 2 runs (160 to 161 atoms): 2,013 to 2,243 s each on 16 vCPUs (AMD EPYC, Intel Xeon).", "LAK ground state, with core levels and field gradients, in VASP, 2 runs (160 to 161 atoms): 592 to 807 s each on 16 vCPUs (AMD EPYC, Intel Xeon)."]}